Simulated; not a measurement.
{"formula": "K2Tl2PtO6", "space_group": "C2/m", "property": "band gap under pressure", "method": {"name": "r²SCAN, from cells of slightly less and more volume with the shape and atoms relaxed, at 0 K", "program": "dft", "known_error": "In our tests of r²SCAN on nine mostly stiff crystals without moments, the gap's dE/d ln V was on average 1.0 eV from the measured one and its dE/dP 7 meV per GPa, though a soft crystal's error per GPa can be many times that."}, "notes": ["The slopes leave out spin–orbit coupling, which can change them.", "The remaining notes are on the crystal's structure and ground state.", "In our tests on compounds of Rh, Ir, Pd, Pt or Au with oxygen or a halogen, the gap in r²SCAN was typically 30 to 50% narrower than HSE06's, which may itself be too wide."], "structure": {"cell": {"a": 5.843, "b": 9.894, "c": 6.423, "beta": 107.74}, "sites": [["K", "4g", 0, 0.1696, 0], ["Tl", "4h", 0, 0.3353, 0.5], ["Pt", "2c", 0, 0, 0.5], ["O", "4i", 0.232, 0, 0.3236], ["O", "8j", 0.206, 0.1491, 0.6782]], "relaxed_in": "r²SCAN", "starting_structure": "a calculated one from the Alexandria database"}, "values": {"gap_slope_with_pressure_meV_per_GPa": 31.1, "gap_slope_with_log_volume_eV": -2.03, "least_direct_gap_slope_with_log_volume_eV": -2.15, "hydrostatic_bulk_modulus_GPa": 65.4}, "ground_state": {"method": "r²SCAN", "program": "dft", "energy_above_hull_meV_per_atom": 0, "band_gap_eV": 1.49, "band_gap_with_spin_orbit_eV": 1.44, "magnetic_order": "none"}, "notes_on_the_results": {"notes": ["With 2% less and more volume (steps of 0.02 in ln V), and the shape and atoms relaxed, the pressure changes by +1.37 and −1.24 GPa, which is a bulk modulus of 65.4 GPa. Each 1% of volume changes a by 0.19%, b by 0.21% and c by 0.50%, and the angles too.", "The r²SCAN gap changes by +40 meV when squeezed and by −41 meV when stretched, so dE/d ln V is −2.03 eV and dE/dP is 31.1 meV per GPa.", "The least direct gap changes by +43 meV when squeezed and by −43 meV when stretched, so its dE/d ln V is −2.15 eV and its dE/dP is 32.9 meV per GPa."]}, "run_times": {"this_property": ["r²SCAN relaxation in a fixed cell, 7 runs (11 atoms, 245 k-points): from 10 s (2 steps) to 24 s (4 steps) on 16 vCPUs (Intel Xeon), summing to 1.9 min.", "r²SCAN single point with band energies, 3 runs (11 atoms): from 26 s (60 k-points, bands at 59 k-points) to 29 s (63 k-points, bands at 76 k-points) on 4 vCPUs (Intel Xeon), summing to 82 s.", "Together these used 36 vCPU-minutes."]}}